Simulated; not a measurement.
{"formula": "CdSeO3·H2O", "space_group": "Pnma", "property": "band gap under pressure", "method": {"name": "r²SCAN+rVV10, from cells of slightly less and more volume with the shape and atoms relaxed, at 0 K", "program": "dft", "known_error": "In our tests of r²SCAN on nine mostly stiff crystals without moments, the gap's dE/d ln V was on average 1.0 eV from the measured one and its dE/dP 7 meV per GPa, though a soft crystal's error per GPa can be many times that."}, "notes": ["Its molecules, chains or layers are only weakly bound to one another, so the modulus, and any slope per GPa, is rough.", "The remaining notes are on the crystal's structure and ground state.", "The gap in r²SCAN+rVV10 is typically 20 to 30% too narrow, by our tests."], "caution": "Some of these results are doubtful; see the notes after them.", "structure": {"cell": {"a": 12.859, "b": 5.878, "c": 5.004}, "sites": [["Cd", "4c", 0.226, 0.25, 0.0964], ["H", "8d", 0.1072, 0.1187, 0.5431], ["Se", "4c", 0.4123, 0.25, 0.5056], ["O", "4c", 0.1009, 0.25, 0.4238], ["O", "4c", 0.3651, 0.25, 0.8145], ["O", "8d", 0.1551, 0.5314, 0.8507]], "relaxed_in": "r²SCAN+rVV10", "starting_structure": "a measured one from the Crystallography Open Database"}, "values": {"gap_slope_with_pressure_meV_per_GPa": null, "gap_slope_with_log_volume_eV": null, "least_direct_gap_slope_with_log_volume_eV": -0.87, "hydrostatic_bulk_modulus_GPa": 26.3}, "ground_state": {"method": "r²SCAN+rVV10", "program": "dft", "energy_above_hull_meV_per_atom": 11, "band_gap_eV": 4.5, "magnetic_order": "none"}, "notes_on_the_results": {"notes": ["With 2% less and more volume (steps of 0.02 in ln V), and the shape and atoms relaxed, the pressure changes by +0.59 and −0.46 GPa, which is a bulk modulus of 26.3 GPa. Each 1% of volume changes a by 0.77%, b by 0.17% and c by 0.06%.", "The r²SCAN+rVV10 gap changes by −22 meV when squeezed and by +11 meV when stretched. Those make no single slope, as the bottom of the conduction bands moves to another k-point when squeezed. The squeezed side alone gives a dE/d ln V of 1.12 eV and the stretched side 0.57, and neither counts as a result.", "The least direct gap changes by +19 meV when squeezed and by −16 meV when stretched, so its dE/d ln V is −0.87 eV and its dE/dP is 33.2 meV per GPa.", "A slope of under 1 eV in the volume is within the method's error, so even its sign is unsure."]}, "run_times": {"this_property": ["r²SCAN+rVV10 relaxation in a fixed cell, 8 runs (32 atoms, 120 k-points): from 16 s (1 step) to 38 s (7 steps) on 16 vCPUs (AMD EPYC), summing to 3.8 min.", "r²SCAN+rVV10 single point with band energies, 3 runs (32 atoms, 24 k-points, bands at 38 k-points): 11 to 14 s each on 16 vCPUs (AMD EPYC), summing to 38 s.", "Together these used 71 vCPU-minutes."]}}